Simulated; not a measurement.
{"formula": "SrAgInF6", "space_group": "P4_2nm", "property": "Raman spectrum", "method": {"name": "harmonic modes at Γ, from force constants, Born charges and Raman tensors by perturbation theory in r²SCAN, with Placzek's formula for a powder's areas at 532 nm and 300 K, off resonance", "program": "The DFT code, with our own scripts for the modes, their symmetries and their areas", "known_error": "In our tests on 40 insulators, half of 110 measured Raman lines were met within 1.4%, and nine in ten within 7%; the line of largest area was the one that is measured strongest in 8 of 10 crystals (whose spectra we took from memory), and no efficiency was set against a measured one."}, "notes": ["Strongest means of largest area. Widths aren't calculated, and a narrow line may stand taller.", "A mode whose frequency is imaginary or zero has no Raman strength.", "Only a few kinds of bond are examined in naming a mode's motion, so it may also stretch others.", "Polar modes are given at their transverse frequencies, with only the Raman area that is scattered within about 15 cm⁻¹ of those. Their longitudinal and oblique waves scatter at other frequencies, and are left out of the lines, the total and the shares.", "A negative frequency is an imaginary one.", "Stability away from Γ wasn't calculated.", "The remaining notes are on the crystal's structure and ground state.", "r²SCAN puts Cu's and Ag's filled d levels too high, so such a compound's gap is typically 1 to 2 eV too narrow, and can close."], "caution": "Some of these results are doubtful; see the notes after them.", "structure": {"cell": {"a": 5.316, "c": 10.843}, "sites": [["Ag", "2a", 0, 0, 0], ["Sr", "2a", 0, 0, 0.3296], ["In", "2a", 0, 0, 0.6644], ["F", "4c", 0.1816, 0.1816, 0.518], ["F", "4c", 0.1846, 0.1846, 0.8078], ["F", "4c", 0.2235, 0.2235, 0.1696]], "relaxed_in": "r²SCAN", "starting_structure": "a calculated one from the Alexandria database"}, "values": {"lines_allowed_by_symmetry": 34, "strongest_line_cm-1": 503, "strongest_line_percent_of_area": 34, "strongest_line_efficiency_1e-9_per_cm_per_sr": 21, "total_efficiency_1e-9_per_cm_per_sr": 63, "lines": [{"frequency_cm-1": -16, "symmetry": "B1", "area_percent_of_strongest": null, "kinetic_energy_and_motion": "F 100%; turns InF₆ groups"}, {"frequency_cm-1": 26, "symmetry": "E", "area_percent_of_strongest": null, "kinetic_energy_and_motion": "Ag 46%, Sr 31%, F 22%"}, {"frequency_cm-1": 40, "symmetry": "E", "area_percent_of_strongest": null, "kinetic_energy_and_motion": "In 39%, F 32%, Sr 19%; shifts InF₆ groups"}, {"frequency_cm-1": 69, "symmetry": "B2", "area_percent_of_strongest": "<1", "kinetic_energy_and_motion": "Ag 62%, Sr 16%"}, {"frequency_cm-1": 74, "symmetry": "E", "area_percent_of_strongest": 4, "kinetic_energy_and_motion": "F 50%, Ag 34%"}, {"frequency_cm-1": 92, "symmetry": "E", "area_percent_of_strongest": 4, "kinetic_energy_and_motion": "Ag 59%, F 25%"}, {"frequency_cm-1": 112, "symmetry": "A1", "area_percent_of_strongest": "<1", "kinetic_energy_and_motion": "Ag 74%"}, {"frequency_cm-1": 124, "symmetry": "E", "area_percent_of_strongest": 2, "kinetic_energy_and_motion": "F 81%; bends InF₆ groups"}, {"frequency_cm-1": 126, "symmetry": "B2", "area_percent_of_strongest": "<1", "kinetic_energy_and_motion": "In 46%, Ag 27%, F 21%; shifts InF₆ groups"}, {"frequency_cm-1": 131, "symmetry": "B1", "area_percent_of_strongest": "<1", "kinetic_energy_and_motion": "F 100%; bends InF₆ groups"}, {"frequency_cm-1": 133, "symmetry": "E", "area_percent_of_strongest": 2, "kinetic_energy_and_motion": "F 69%, Sr 26%"}, {"frequency_cm-1": 143, "symmetry": "B2", "area_percent_of_strongest": "<1", "kinetic_energy_and_motion": "Sr 54%, F 25%"}, {"frequency_cm-1": 159, "symmetry": "E", "area_percent_of_strongest": 8, "kinetic_energy_and_motion": "F 40%, In 40%"}, {"frequency_cm-1": 177, "symmetry": "A1", "area_percent_of_strongest": 2, "kinetic_energy_and_motion": "Sr 57%, In 25%, F 17%"}, {"frequency_cm-1": 184, "symmetry": "E", "area_percent_of_strongest": 3, "kinetic_energy_and_motion": "F 53%, In 39%; bends InF₆ groups"}, {"frequency_cm-1": 191, "symmetry": "B1", "area_percent_of_strongest": 3, "kinetic_energy_and_motion": "F 100%; bends InF₆ groups"}, {"frequency_cm-1": 212, "symmetry": "E", "area_percent_of_strongest": 37, "kinetic_energy_and_motion": "F 64%, Sr 28%"}, {"frequency_cm-1": 234, "symmetry": "E", "area_percent_of_strongest": 23, "kinetic_energy_and_motion": "F 81%; bends InF₆ groups"}, {"frequency_cm-1": 239, "symmetry": "A1", "area_percent_of_strongest": 4, "kinetic_energy_and_motion": "F 85%; bends InF₆ groups"}, {"frequency_cm-1": 247, "symmetry": "E", "area_percent_of_strongest": 6, "kinetic_energy_and_motion": "F 89%; bends InF₆ groups"}, {"frequency_cm-1": 249, "symmetry": "B2", "area_percent_of_strongest": 1, "kinetic_energy_and_motion": "F 87%; bends InF₆ groups"}, {"frequency_cm-1": 266, "symmetry": "A1", "area_percent_of_strongest": 17, "kinetic_energy_and_motion": "F 86%; bends InF₆ groups"}, {"frequency_cm-1": 291, "symmetry": "B2", "area_percent_of_strongest": 11, "kinetic_energy_and_motion": "F 92%; bends InF₆ groups"}, {"frequency_cm-1": 297, "symmetry": "A1", "area_percent_of_strongest": 14, "kinetic_energy_and_motion": "F 93%; bends InF₆ groups"}, {"frequency_cm-1": 337, "symmetry": "B2", "area_percent_of_strongest": 7, "kinetic_energy_and_motion": "F 86%; bends InF₆ groups"}, {"frequency_cm-1": 360, "symmetry": "E", "area_percent_of_strongest": "<1", "kinetic_energy_and_motion": "F 97%; stretches In–F antisymmetrically"}, {"frequency_cm-1": 369, "symmetry": "A1", "area_percent_of_strongest": 12, "kinetic_energy_and_motion": "F 99%; stretches In–F antisymmetrically"}, {"frequency_cm-1": 380, "symmetry": "B2", "area_percent_of_strongest": 2, "kinetic_energy_and_motion": "F 99%; stretches In–F antisymmetrically"}, {"frequency_cm-1": 421, "symmetry": "E", "area_percent_of_strongest": "<1", "kinetic_energy_and_motion": "F 85%; stretches In–F antisymmetrically"}, {"frequency_cm-1": 439, "symmetry": "E", "area_percent_of_strongest": 5, "kinetic_energy_and_motion": "F 85%, In 15%; stretches In–F antisymmetrically"}, {"frequency_cm-1": 446, "symmetry": "A1", "area_percent_of_strongest": 21, "kinetic_energy_and_motion": "F 87%; stretches In–F antisymmetrically"}, {"frequency_cm-1": 477, "symmetry": "B2", "area_percent_of_strongest": 2, "kinetic_energy_and_motion": "F 85%; stretches In–F"}, {"frequency_cm-1": 503, "symmetry": "A1", "area_percent_of_strongest": 100, "kinetic_energy_and_motion": "F 99%; stretches In–F symmetrically"}, {"frequency_cm-1": 515, "symmetry": "B2", "area_percent_of_strongest": 1, "kinetic_energy_and_motion": "F 93%; stretches In–F"}], "optical_modes_by_where_symmetry_allows_them": {"Raman": "3B1 + 9B2", "Raman and infrared": "8A1 + 14E", "neither Raman nor infrared": "3A2"}, "mean_electronic_permittivity": 2.25}, "ground_state": {"method": "r²SCAN", "program": "dft", "energy_above_hull_meV_per_atom": 66, "magnetic_order": "none"}, "notes_on_the_results": {"notes": ["Its lines under 50 cm⁻¹ aren't counted among the strongest, in the shares or in the efficiencies. They lie close to the laser's own line, and their areas go nearly as the inverse square of an unsure frequency. As calculated, and in percent of the strongest line above 50 cm⁻¹, those areas are under 1 at 26 and 4 at 40 cm⁻¹.", "In the vibration at 503 cm⁻¹, with the largest move of an atom taken as 0.1 Å, the first-order changes of length include +0.05 to +0.10 Å for In–F (2.08 to 2.09 Å long) and −0.09 to −0.01 Å for Sr–F (2.38 to 2.46 Å long, and changing most at 2.38).", "For the three strongest lines above 50 cm⁻¹, the sites with at least 15% of the kinetic energy are: F2 (52%) and F3 (33%) in the A1 line at 503 cm⁻¹; F2 (43%) and Sr (28%) in the E line at 212 cm⁻¹; F3 (61%) in the E line at 234 cm⁻¹. An element's sites are numbered in the structure's order.", "With a least direct gap of only 2.75 eV in r²SCAN, the Raman strengths are rough, and in our test a gap of 1.2 eV gave ZnO the wrong strongest line. They grow fast as a gap narrows, so any error in the gap shows in them, and a laser of 2.33 eV that is near the real gap, or above it, gives other strengths, by resonance.", "The lowest frequency is too near zero to tell whether the crystal would distort, since for such a vibration a real one under 29 cm⁻¹ can't be told from an imaginary one."]}, "run_times": {"this_property": ["r²SCAN DFPT Γ-point phonons, permittivity and Born charges with their ground state (18 atoms, 75 k-points, further k-points of its own for the field's response): 71 s on 16 vCPUs (AMD EPYC).", "r²SCAN DFPT Raman tensors and χ⁽²⁾ with their ground state (18 atoms, 75 k-points, further k-points of its own for the field's response): 2.0 min on 16 vCPUs (AMD EPYC).", "Together these used 52 vCPU-minutes."]}}